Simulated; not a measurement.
{"formula": "LiSnCl3", "space_group": "R3c", "property": "relaxed structure and formation energy", "method": {"name": "r²SCAN+rVV10", "program": "dft"}, "notes": ["A learned potential took the relaxation's first steps, and DFT finished it. No distortion of lower symmetry was looked for, except any that an order of spins or orbitals brings, so the crystal may be unstable against one.", "The values with spin–orbit coupling rest on a further run, with no atom moved. All the others leave it out.", "The hull is built from a list of measured and predicted phases of these elements, in the same method. Most of those were relaxed by a learned potential and then loosely by DFT, which in a few left the potential's cell as it was.", "The formation energy is relative to bcc Li, grey Sn and Cl₂ molecules.", "The relaxed crystal is itself among the listed phases, one from the Materials Project.", "The gap of a halide in r²SCAN+rVV10 is typically 25 to 35% too narrow, by our tests."], "structure": {"cell": {"a": 6.91, "c": 17.615}, "sites": [["Li", "6a", 0, 0, 0], ["Sn", "6a", 0, 0, 0.1951], ["Cl", "18b", 0.0125, 0.4348, 0.2636]], "relaxed_in": "r²SCAN+rVV10", "before_relaxation": {"source": "a calculated one from the Materials Project", "space_group": "R3c", "cell": {"a": 6.971, "c": 18.047}, "sites": [["Li", "6a", 0, 0, 0], ["Sn", "6a", 0, 0, 0.1945], ["Cl", "18b", 0.0132, 0.436, 0.2673]]}}, "values": {"formation_energy_eV_per_atom": -1.563, "energy_above_hull_meV_per_atom": 19, "cohesive_energy_eV_per_atom": 3.37, "band_gap_eV": 3.99, "gap_is_direct": false, "least_direct_gap_eV": 4.05, "density_g_per_cm3": 3.17, "volume_Å3_per_atom": 24.28, "magnetic_order": "none", "formation_energy_with_spin_orbit_eV_per_atom": -1.557, "band_gap_with_spin_orbit_eV": 3.94, "least_direct_gap_with_spin_orbit_eV": 4.0, "dimensions_of_bonding": 3, "is_polar": true, "nearest_neighbours_Å": {"Li–Cl": 2.46, "Sn–Cl": 2.63}, "neighbours": {"Li": "6 Cl (3 at 2.46 and 3 at 2.62 Å) [LiCl₆ octahedron, angles 82 to 97°]", "Sn": "6 Cl (3 at 2.63 and 3 at 3.20 Å) [SnCl₃ trigonal pyramid]", "Cl": "2 Li at 2.46 and 2.62 Å and 2 Sn at 2.63 and 3.20 Å"}, "shortest_distances_of_other_pairs_Å": {"Li–Sn": 3.44}, "lowest_mixture_of_other_formulas": [{"formula": "SnCl2", "space_group": "Pnma", "share_of_atoms": 0.6, "formation_energy_eV_per_atom": -1.218, "structure_is_from": "the Materials Project"}, {"formula": "LiCl", "space_group": "Fm-3m", "share_of_atoms": 0.4, "formation_energy_eV_per_atom": -2.126, "structure_is_from": "the Materials Project"}], "energy_above_that_mixture_meV_per_atom": 19}, "notes_on_the_results": {"notes": ["Through its 6 Cl, Li shares a face with 1 Sn, edges with 3 Sn, and corners with 6 Li (Li–Cl–Li 155°) and 3 Sn. Through its 6 Cl, Sn shares a face with 1 Li, edges with 3 Li, and corners with 3 Li and 6 Sn (Sn–Cl–Sn 116°).", "Another structure of this formula, one from the Materials Project in space group R3m, lies 8 meV per atom above the crystal.", "No moments survive from a start with parallel spins.", "The band gap is indirect, from a point near k = (0.06, 0.17, 1.39) to the zone-boundary point k = (0, 0.5, 1). The least direct gap lies at the zone-boundary point k = (0, 0.5, 1). Here k is in the reciprocal axes of the conventional cell."], "on_the_method": {"known_error": "On compounds with a large volume per atom in our tests, it missed measured formation enthalpies by 0.06 eV per atom and volumes by 1.7% on average. Its competing phases and elements may have used any of our builds. Put on one zero, their energies agreed within 0.13 meV per atom in nine of ten, but about one magnetic run in fifty ended in another state."}}, "run_times": {"relaxation_and_ground_state": ["r²SCAN+rVV10 single point, 3 runs (10 atoms): from 6 s (3×3×3 k-mesh) to 11 s (196 k-points) on 4 vCPUs (Intel Xeon 6975P-C), summing to 25 s.", "r²SCAN+rVV10 relaxation (10 atoms, 50 k-points, 8 steps): 13 s on 4 vCPUs (Intel Xeon 6975P-C).", "r²SCAN+rVV10 single point with band energies, 2 runs (10 atoms, 50 k-points): 7 s (bands at 16 k-points) and 15 s (bands at 34 k-points) on 4 vCPUs (Intel Xeon).", "r²SCAN+rVV10+SOC single point with band energies (10 atoms, 3×3×3 k-mesh, bands at 9 k-points): 11 s on 4 vCPUs (AMD EPYC 9R45).", "Together these used 4.7 vCPU-minutes."]}}